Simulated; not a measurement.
{"formula": "BaTiO3", "space_group": "P4mm", "property": "point defect", "of": {"defect": "interstitial Mo"}, "method": {"name": "DD-RSH-CAM supercell at one k-point, with the atoms relaxed from where r²SCAN left them after a search in PBEsol, and corrected for its size, with r²SCAN's changes of energy in a larger supercell of 130 atoms", "program": "VASP 6.6.1, with our DFT code for the band gap and the permittivities, and pydefect 0.10.1 for the correction", "known_error": "Only four levels of V to Ni in semiconductors were checked, which were 0.5 eV from measured ones on average and up to 1.2; those tests had no larger supercell, no relaxation in the hybrid and no 4d or 5d guest. This method failed a later check on impurities of many sorts, though it would have passed without the cases in Ge. It missed 6 of 24 measured levels, and we allowed at most a fifth. With each missed one put at a band edge, it was off by 19% of the gap on average, and a guess of mid-gap by 28%. That leaves out 82 more, which it hadn't settled or hadn't been run for. Of the 17 in hosts other than Ge it missed 3, and was off by 14%, against that guess's 25%."}, "notes": ["Charges from +6 to −2 were calculated, in a supercell of 60 atoms whose images lie 9.8 Å apart. There, at one mean-value k-point, away from Γ, VASP relaxed 42 defect structures with PBEsol, and then, with r²SCAN, the best at each charge that the defect held. A relaxation stops, often at its first step in the second functional, once it is predicted to gain under 4 meV more in the first or 8 meV in the second, and that gain is counted. One that runs out of steps may have up to 50 meV left. The size correction (after Kumagai and Oba) uses a static permittivity taken as 21 to over 200 by axis. In our DFT code's perturbation theory with r²SCAN a polar vibration is imaginary, at 129i cm⁻¹, so the crystal has no static permittivity of its own, and that vibration is taken as real and very soft.", "Each charge's spin was chosen at a k-point that splits degenerate levels, and in PBEsol unless another came close there, so a higher one may be the true one. Only its likeliest places were calculated, so a lower one may have been missed. Only the nearest neighbours are listed, so longer bonds may be left out.", "The remaining notes are on the crystal's structure and ground state.", "The gap in r²SCAN is typically 20 to 30% too narrow, by our tests."], "caution": "Some of these results are doubtful; see the notes after them.", "structure": {"cell": {"a": 3.972, "c": 4.113}, "sites": [["Ba", "1a", 0, 0, 0], ["Ti", "1b", 0.5, 0.5, 0.4819], ["O", "1b", 0.5, 0.5, 0.0391], ["O", "2c", 0.5, 0, 0.5222]], "relaxed_in": "r²SCAN", "starting_structure": "a measured one from the Crystallography Open Database"}, "values": {"host_band_gap_eV": 4.34, "stable_charges": null, "transition_levels": [{"charges": "+6/+5", "above_valence_band_eV": null, "below_conduction_band_eV": null}, {"charges": "+5/+4", "above_valence_band_eV": null, "below_conduction_band_eV": null}, {"charges": "+4/+3", "above_valence_band_eV": null, "below_conduction_band_eV": null}, {"charges": "+3/+2", "above_valence_band_eV": null, "below_conduction_band_eV": null}, {"charges": "+2/+1", "above_valence_band_eV": null, "below_conduction_band_eV": null}]}, "ground_state": {"method": "r²SCAN", "program": "our DFT code", "energy_above_hull_meV_per_atom": 0, "magnetic_order": "none"}, "notes_on_the_results": {"notes": ["By its imaginary polar vibration the perfect crystal would distort at 0 K, and these numbers are for the undistorted form.", "VASP then relaxed the perfect cell and nine of the defect's structures in DD-RSH-CAM, on the same lattice. The perfect cell's atoms moved by up to 0.03 Å, which gained 0.13 eV, and the defect's structures were given the same moves beforehand. The valence-band top is the perfect cell's highest level, moved by r²SCAN's step from its k-point to the true top. The gap of 4.34 eV is DD-RSH-CAM's by our DFT code on r²SCAN's structure, plus the 0.06 eV by which relaxing widened it at the cell's k-point. DD-RSH-CAM's share of exact exchange falls from 100% at short range to 18% at long range, which is the inverse of the crystal's electronic permittivity, and is half way between at 0.3 Å. Where a band edge is made of d levels whose shell isn't full, DD-RSH-CAM's gap can be far too wide: by 1 to 3 eV in the monoxides from MnO to NiO (Liu et al., 2020, J. Phys.: Condens. Matter 32, 015502). In our tests it is 0.7 eV too wide in TiO₂, whose shell is empty, and in LiCoO₂, whose cobalt has no moment, it is 6.5 eV where HSE06 gives 4.2.", "A charge of −1 isn't counted, since its last carriers may belong to the host, and stay near the defect only in so small a cell. But it may be a real state of the defect.", "With r²SCAN, VASP also relaxed the states that are stable or nearly so in a larger supercell, of 130 atoms whose images lie 12.6 Å apart, and corrected them likewise. That changed their energies by +0.15 eV at +6, +0.41 eV at +5, +0.01 eV at +4, −0.07 eV at +3, −0.13 eV at +2, −0.20 eV at +1 and −0.16 eV at 0. DD-RSH-CAM wasn't run in that cell, and its energies at those charges are given the same changes. A still larger cell might move a level by up to as much again, either way.", "As the Fermi level rises through the gap, the defect's charge seems to go from +6 to +5, then +4, then +3, then +2, then +1, then −1. (+6/+5) isn't settled, and came out 1.58 eV above the valence-band top and 2.76 eV below the conduction-band bottom. (+5/+4) isn't settled, and came out 2.23 eV above the valence-band top and 2.11 eV below the conduction-band bottom. (+4/+3) isn't settled, and came out 2.61 eV above the valence-band top and 1.73 eV below the conduction-band bottom. (+3/+2) isn't settled, and came out 2.72 eV above the valence-band top and 1.62 eV below the conduction-band bottom. (+2/+1) isn't settled, and came out 3.37 eV above the valence-band top and 0.97 eV below the conduction-band bottom. (+1/−1) isn't settled: at a charge of 0, a further electron may well be held like the one before it, but this method can't show by how much. Whatever that state's energy, the charges +1 and −1 cross 3.57 eV above the valence-band top and 0.77 eV below the conduction-band bottom, so the donor level is at least that deep. The charge of −1 may not be stable at all, since the state at a charge of 0 may lie lower.", "Counting from the valence-band top, the study from r²SCAN's energies, in HSE06's gap of 3.3 eV, has (+6/+5) at 1.53 eV; (+5/+4) at 1.86 eV; (+4/+2) at 2.26 eV; (+2/+1) at 2.80 eV; (+1/0) not settled. That puts (+6/+5) 1.78 eV, (+5/+4) 1.45 eV, (+4/+2) 1.05 eV and (+2/+1) 0.52 eV below HSE06's conduction-band bottom.", "At a charge of +4, with two unpaired electrons and 82% of the atoms' spin on one Mo, it has 5 O at 1.88 to 2.04 Å, and one O atom has moved 0.9 Å towards it. At a charge of +3, with three unpaired electrons and 81% of the atoms' spin on one Mo, it has 5 O at 1.95 to 2.15 Å, and one O atom has moved 0.8 Å towards it. At a charge of +5, with one unpaired electron and 79% of the atoms' spin on one Mo, it has 6 O at 1.80 to 2.11 Å, and 3 O atoms have moved 0.7 to 0.9 Å off their sites. At a charge of +2, with four unpaired electrons and 81% of the atoms' spin on one Mo, it has 4 O at 2.04 Å. At a charge of +6, it has 6 O at 1.72 to 2.02 Å, and 3 O atoms have moved 0.9 to 1.0 Å off their sites.", "In DD-RSH-CAM some of the charge is in a band at a charge of −2, so that state is left out.", "The defect's own relaxation in DD-RSH-CAM gained 0.28 eV at +6, 0.15 eV at +5, 0.13 eV at +4, 0.10 eV at +3, 0.03 eV at +2, 0.32 eV at +1, 0.05 eV at 0 and 1.21 eV at −1.", "The following capture's numbers are only for information, and aren't settled, since its level isn't. At a charge of +4 the defect can capture a hole from the valence-band top, which frees 2.23 eV. The atoms then move, by 6.5 amu^½ Å in mass-weighted distance, and give 1.38 eV to phonons, so the emission peaks at 0.85 eV. Of that relaxation, 0.68 eV is the correction for the cell's size, mostly for the ions' polarisation beyond it. The motion and its forces are only those within the cell. By the forces that set off that motion, the phonons' mean energy is 75 meV, and so the Huang–Rhys factor is 18. That makes the band 0.76 eV wide at half its height in the cold, and 0.80 eV at 300 K. The two states' parabolas cross 0.13 eV up, which is the classical barrier to capture without light. Any error in DD-RSH-CAM's gap passes into these energies.", "Where Mo has a partly filled d or f shell, its levels are less sure, since its starting structures and spins come from semilocal functionals, and a hybrid too can misplace such a shell. At a charge of −1 the host's own atoms have taken moments in the hybrid, which the runs without spin lack. That can make it far too stable, so these levels and energies can't be trusted. At a charge of +6 the correction for the cell's size is 2.5 eV. It takes the charge as a point, and hasn't been tested here at so high a charge, so what rests on that state is less sure than usual.", "These further numbers aren't settled. By DD-RSH-CAM's own states, at +6, +5, +4, +3, +2, +1, 0, −1 and −2, (+1/0) lies 0.33 eV inside the conduction band.", "Another form of this crystal is 2 meV per atom lower, so this one may be unstable to a distortion that this supercell can't hold.", "The functionals r²SCAN and HSE06 agree that this defect can turn positive (a donor level), but not on its charges: in r²SCAN it is stable at a charge of +6, +5, +4, +2, +1 and 0; in HSE06 at +6, +5, +4, +3, +2, +1 and 0. A level counts here however deep it is, and needn't dope the crystal. Further charges may be stable in each. The defect has no settled list of charges in DD-RSH-CAM. Of the levels that can be compared, (+6/+5) differs most: r²SCAN and HSE06 put it 46% and 41% of the way up their gaps, and differ by 5% of the gap. Levels that aren't settled in r²SCAN, HSE06 or DD-RSH-CAM are left out of this comparison, and the functionals may differ more on those. These results aren't independent: each hybrid starts from r²SCAN's structures and spins and tries no other charge, and r²SCAN takes HSE06's band edges."]}, "run_times": {"this_property": ["Our DFT code, r²SCAN DFPT permittivity and Born charges with their ground state (5 atoms, 250 k-points, further k-points of its own for the field's response): 17 s on 4 vCPUs (Intel Xeon).", "Our DFT code, RPA@r²SCAN dielectric matrix at one q-point with its ground state (5 atoms, 8 k-points, 582 empty bands, 150 eV screening cutoff): 5 s on 4 vCPUs (AMD EPYC).", "Our DFT code, DD-RSH-CAM single point (5 atoms, 128 k-points): 12 s on 16 vCPUs (AMD EPYC).", "Our DFT code, r²SCAN single point (5 atoms, 128 k-points): 5 s on 4 vCPUs (AMD EPYC).", "Our DFT code, HSE06 single point (5 atoms, 128 k-points): 11 s on 16 vCPUs (AMD EPYC).", "Our DFT code, r²SCAN single point with band energies (5 atoms, 250 k-points, bands at 4 k-points): 5 s on 4 vCPUs (AMD EPYC).", "Our DFT code, r²SCAN DFPT Γ-point phonons, permittivity and Born charges with their ground state (5 atoms, 250 k-points, further k-points of its own for the field's response): 31 s on 4 vCPUs (Intel Xeon).", "pydefect, finite-size charge corrections, 62 runs: 2 to 4 s each on 4 vCPUs, summing to 2.5 min.", "Its runs, timed or not, include those on the perfect crystal, and the semilocal search for the defect's structures."]}}